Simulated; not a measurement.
{"formula": "KFeHfS3", "space_group": "P2_1/m", "property": "altermagnetism and spin splitting", "method": {"name": "r²SCAN", "program": "dft", "known_error": "Its classing of a given order agreed with a second analysis for all 137 antiferromagnets in our tests, so it is as sure as the calculated order and structure."}, "notes": ["These values belong to the calculated collinear order, which may well not be the real one, and another order would have others.", "In the calculated order, spins are opposed in all of the Fe–Fe pairs at 2.74 Å and in none at 3.71 Å. The real crystal's pattern can be another.", "The values leave out spin–orbit coupling.", "The remaining notes are on the crystal's structure and ground state.", "r²SCAN's large moments can open a gap in a chalcogenide or pnictide of Fe, Co or Ni that is really a metal, as FeSe is, though a real gap may also be over twice as wide.", "r²SCAN can choose the wrong magnetic order, or give one to a crystal that really has none.", "r²SCAN puts the magnetic metals Cr, Fe and Co too low in energy beside many of their compounds, so this crystal's energy above the hull may be too high."], "values": {"is_altermagnet": false, "largest_spin_moment_within_a_sphere_μB": 2.61}, "structure": {"cell": {"a": 8.456, "b": 3.714, "c": 9.185, "beta": 112.38}, "sites": [["K", "2e", 0.2238, 0.25, 0.246], ["Fe", "2e", 0.0928, 0.25, 0.6089], ["Hf", "2e", 0.6899, 0.25, 0.1596], ["S", "2e", 0.1176, 0.25, 0.8678], ["S", "2e", 0.5299, 0.25, 0.8522], ["S", "2e", 0.792, 0.25, 0.4653]], "relaxed_in": "r²SCAN", "starting_structure": "a calculated one from the Alexandria database"}, "ground_state": {"method": "r²SCAN", "program": "dft", "energy_above_hull_meV_per_atom": 23, "magnetic_order": "antiferromagnetic"}, "notes_on_the_results": {"notes": ["It isn't an altermagnet, since an inversion takes one spin's atoms to the other's, which makes the two spins' bands the same at every k-point. None of the orders that were searched is one."]}}